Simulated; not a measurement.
{"formula": "Sr2YInTe5", "space_group": "Cmc2_1", "property": "band gap", "method": {"name": "HSE06, without phonons or spin–orbit coupling, but for the values that name the coupling", "program": "dft", "known_error": "In our tests on 150 semiconductors to which it gave 1 to 4 eV, HSE06 missed the measured gap by 0.3 eV on average, and was up to about 1 eV too narrow in ionic ones."}, "notes": ["The change that spin–orbit coupling makes to the gap is from HSE06 made self-consistent with it.", "In our tests on 16 gaps under 4 eV, HSE06 with the coupling was 0.2 eV narrower than measured on average, and it can be 1 eV narrower in an ionic crystal."], "structure": {"cell": {"a": 4.44, "b": 19.789, "c": 13.909}, "sites": [["Sr", "4a", 0, 0.1178, 0], ["Sr", "4a", 0, 0.1302, 0.3611], ["Y", "4a", 0, 0.209, 0.6591], ["In", "4a", 0, 0.4447, 0.2423], ["Te", "4a", 0, 0.0482, 0.6212], ["Te", "4a", 0, 0.2898, 0.0095], ["Te", "4a", 0, 0.3095, 0.3176], ["Te", "4a", 0, 0.3602, 0.6778], ["Te", "4a", 0, 0.495, 0.9175]], "relaxed_in": "r²SCAN+rVV10", "starting_structure": "a calculated one from the Alexandria database"}, "values": {"band_gap_eV": 1.59, "gap_type": "direct", "valence_top_at": "Γ", "conduction_bottom_at": "Γ", "least_direct_gap_eV": 1.59, "band_gap_with_spin_orbit_eV": 1.34, "least_direct_gap_with_spin_orbit_eV": 1.34}, "ground_state": {"method": "r²SCAN+rVV10", "program": "dft", "energy_above_hull_meV_per_atom": 12, "band_gap_eV": 1.26, "band_gap_with_spin_orbit_eV": 1.02, "magnetic_order": "none"}, "run_times": {"this_property": ["HSE06 single point with band energies (18 atoms, 24 k-points, bands at 3 k-points): 71 s on 32 vCPUs (Intel Xeon).", "HSE06 single point (18 atoms, 10 k-points): 41 s on 16 vCPUs (Intel Xeon).", "HSE06+SOC single point (18 atoms, 10 k-points): 3.1 min on 32 vCPUs (Intel Xeon).", "Together these used 2.5 vCPU-hours."]}}